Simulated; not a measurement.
{"formula": "TiPtGa2", "space_group": "P4/mmm", "property": "Bader charges", "method": {"name": "r²SCAN, with Bader's analysis of the density", "program": "our DFT code", "known_error": "In our tests on over 100 crystals, our DFT code's and VASP's mean charges of an element differed by 0.01 e in the median, and by about 0.3 e at most, in perchlorates, where our DFT code's match a calculation with all the electrons."}, "notes": ["A Bader charge is not an oxidation state: in a salt it's usually smaller, and in an alloy it also counts how the atoms share the space.", "Our own script averages the atoms' charges, and gives any maximum of the density on a bond between two like atoms of a non-metal or metalloid to those atoms.", "Electrons between the atoms, as in an electride, count as an atom's unless the density has a maximum there.", "The values leave out spin–orbit coupling."], "values": {"mean_charges_e": {"Ti": 1.38, "Pt": -1.44, "Ga": 0.03}, "mean_basin_volumes_Å3": {"Ti": 10.1, "Pt": 21.6, "Ga": 14.3}}, "structure": {"cell": {"a": 3.959, "c": 3.852}, "sites": [["Ti", "1a", 0, 0, 0], ["Pt", "1c", 0.5, 0.5, 0], ["Ga", "2e", 0, 0.5, 0.5]], "relaxed_in": "r²SCAN", "starting_structure": "a calculated one from the Alexandria database"}, "ground_state": {"method": "r²SCAN", "program": "our DFT code", "energy_above_hull_meV_per_atom": 78, "magnetic_order": "none"}, "run_times": {"this_property": ["Our DFT code, r²SCAN single point with Bader charges (4 atoms, 3,528 k-points): 17 s on 4 vCPUs (AMD EPYC)."]}}